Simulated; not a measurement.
{"formula": "V2Fe3Ge2", "space_group": "R3m", "property": "magnetic ground state among collinear orders", "method": {"name": "r²SCAN", "program": "dft", "known_error": "On insulators without a U in our tests, it told rightly whether a magnet has a net moment or is an antiferromagnet in 124 of 135, missed measured ordered moments by 0.4 μB on average, and gave an order to 9 of 22 that really have none. Its competing phases and elements may have used one too. Put on one zero, their energies agreed within 0.13 meV per atom in nine of ten, but about one magnetic run in fifty ended in another state."}, "notes": ["r²SCAN puts the magnetic metals Cr, Fe and Co too low in energy beside many of their compounds, so one that has been made can seem unstable, most of all where that element is among its competing phases.", "In an intermetallic compound, boride, carbide or silicide of a transition metal, the gap in r²SCAN can be too wide as well as too narrow."], "values": {"magnetic_order": "none", "kind_of_order_is_decided_in_this_method": true, "net_moment_μB_per_formula_unit": 0.0}, "structure": {"cell": {"a": 3.95, "c": 19.142}, "sites": [["V", "3a", 0, 0, 0], ["V", "3a", 0, 0, 0.4904], ["Fe", "3a", 0, 0, 0.1226], ["Fe", "3a", 0, 0, 0.6177], ["Fe", "3a", 0, 0, 0.8707], ["Ge", "3a", 0, 0, 0.2522], ["Ge", "3a", 0, 0, 0.7414]], "relaxed_in": "r²SCAN", "starting_structure": "a calculated one from the Open Quantum Materials Database"}, "ground_state": {"method": "r²SCAN", "program": "dft", "energy_above_hull_meV_per_atom": 86}, "notes_on_the_results": {"notes": ["No moments survive from a start with parallel spins."]}}